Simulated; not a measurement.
{"film": "PtSi", "face": "PtSi(011)", "precursor": "Pt(CH2CHCH2)2", "co_reactants": ["SiH4"], "about": "A calculated cycle of thermal atomic layer deposition (ALD), in growth on one face of the film itself, so it says nothing of nucleation on another material. Its values are calculated, and use a measurement only where they say so. The precursor and the process may never have been tried, and volatility wasn't calculated. * marks an adsorbed species, (g) a gas and (s) a solid. Formulas show which atoms are joined, and no multiple bonds.", "caveat": "In rev-vdW-DF2's tests of this slab with Cl, CO and an adatom, a finer k-mesh than the energies' moved an energy of adsorption by up to 0.02 eV (1.4%), and more held layers by 0.11 eV (9.7%), where the percentages are of those energies' mean size.", "series": ["Thermal ALD on PtSi(011) with SiH4, in which the metal's precursor changes", "Thermal ALD on PtSi(011) from Pt(CH2CHCH2)2, in which the co-reactant changes", "Thermal ALD from Pt(CH2CHCH2)2 and SiH4, in which the film or its face changes"], "conditions": "Pt(CH2CHCH2)2 at 10 Pa for 2 s, then SiH4 at 100 Pa for 10 s, each followed by 5 s in vacuum.", "method": {"slab": "The slab was cut from the crystal at rev-vdW-DF2's lattice (a = 5.657, b = 3.626, c = 5.967 Å), and is 8.2 Å thick, with its lowest 50% of atoms held and Si outermost. In rev-vdW-DF2 it had the lowest surface energy of 37 endings of 9 low-index faces that aren't polar, each in its smallest cell, at chemical potentials midway between those of the film's equilibria with its two neighbouring solids.", "dft": "Plane-wave PAW DFT in our DFT code. Each adsorbed fragment and each step was calculated alone on a slab about 11 to 14 Å wide. Learned potentials proposed poses and paths, and rev-vdW-DF2 gave the structures and the adsorbates' harmonic vibrations. r²SCAN+rVV10, optB88-vdW and RPBE are single points on those. optB88-vdW is close kin to rev-vdW-DF2, so their agreement shows little. RPBE has no dispersion, and can leave a molecule unbound on those structures, which acts as a false barrier to its landing, so its kinetics means little for bulky precursors.", "network": "The steps were listed by rule: the loss of each ligand, the scissions of small fragments, chosen transfers of H and of ligands, and the ways to volatile products. A step outside that list may be faster. A metal complex or silane that any of our cycles doses is taken only in the pose in which it lands, even where a step makes it on the face. Some have a form that is lower by 0.2 to about 2 eV, so such a step can be far too slow. A larger ligand breaks down only by the one or two routes that a rough search with the learned potential PET-MAD found easiest, and takes H in one order. That choice matters: for one Ru precursor, adding other cycles' carbon fragments cut the growth 7 to 600 times, and the precursor's own deposition thousands of times.", "rates": "Harmonic transition-state theory, on the adsorbates' own modes less a saddle's lowest, with those under 50 cm⁻¹ raised to that, and ideal gases with their full entropy. There's no tunnelling, and equivalent paths count once. Diffusion and a molecule's landing in its adsorbed state are assumed to have no barrier. An atom joins or leaves a solid, with no barrier, as a bare adatom. On a flat face a lone one usually lies well above the solid, so the last ligand may leave more easily at a real step or island. A metal atom can also do so with one of the face's O, as at a kink, and in a further run with one halogen. Either can give etching, which may or may not be real. Where DFT's layers of a compound film's own elements, or of Al or Zn, gather into islands, atoms also pass straight between those and the solids, which can speed etching as well as growth, though a step's values are a lone adatom's. Other atoms first have to leave theirs.", "simulation": "Our own mean-field rate equations, with 15 sites a nm² and nothing fitted to measurements, ran from the clean face for up to 100 cycles. Residues can go on building up for thousands, so even a growth that isn't marked as still changing may later fall, or stop. By-products never return, one with a metal, Si or B but no C or H leaves no faster than its vapour pressure in that functional allows (where it isn't also a reactant, and the calculated solids and 100 Pa of O2 can make it up; RPBE's is often many powers of ten above the others', and can give false etching), and the face keeps its structure. In a cycle, residues stay on top and block the face, and a solid that their chemical potentials favour is only noted. The precursor was also run by itself, on the steps that all its cycles on this face share, and once more with its metal's carbides, nitrides, oxides and phosphides free to grow and one atomic layer of the film within reach. Any carbon of its own can also become graphite, with no barrier, in a third such run, and in no other. In those three its own O, and its N except on a nitride, are crowded as its other fragments are. No other solid has a surface of its own, so the model can miss the growth of an oxide that ends a real window. The cycles ended sooner only where they repeated exactly, or were very slow to integrate. Any others are marked as still changing if their deposit varied by over 5% plus 0.005 atoms a nm² in the last 30, unless they swing. A swing's mean can depend on the time steps. The metal and each calculated compound of the film's two elements can grow, with no barrier to nucleation or to mixing, though a bare metal atom reaches a compound only through its pure solid, and one atomic layer of the earlier film can react in each cycle, or in the whole of a reactant's run by itself. Many windows rest on that depth. Pt2Si3 is left out, as it's unstable to PtSi and Si at 300 °C in all four functionals. Si or B that nothing takes up stays adsorbed, so its dose limits itself by assumption. Bare foreign adatoms that are under 1e-20 a site name no solid, unless the face also holds islands of them, or bare carbon chains.", "crowding": "A fragment's binding weakens as in DFT's layers of it, or of one with the same two or more atoms other than H, and steeply beyond the densest, which a small cell can make too sharp for a large ligand. Any other, and NH3, is raised by the layer's spreading pressure times its van der Waals footprint, and if it's volatile by at most its binding. Any attraction in DFT's layers is left out, unless single atoms gather into islands. A gas with a calculated vapour pressure counts as volatile above 1e-4 Pa, a sharp switch that can itself start or stop the growth. Only this cycle's own layers lend their curves, so another cycle on this face may crowd the same fragment differently. A molecule that may lie on top of the layer takes almost no room, so one that evaporates slowly can pile up past a layer. A metal complex's saddle is raised as its reactants are, and any other by the mean of its two sides. There are no hydrogen bonds between unlike species, so NH3 and H2O are hindered too much. In 5678 of our rev-vdW-DF2 calculations of a fragment or a saddle in a layer of another, made after this rule was chosen, the mean rise was 0.52 eV, and 0.80 eV by this rule, whose mean error was 0.50 eV (77% of the rises' mean size). 40% of those layers were of O, CO, Cl or F, and 75% on pure metals. A full layer can jam, since a step's products need their whole size in it, which can give a false lack of growth. Growth can be very sensitive to those sizes: making one residue 7% smaller cut one cycle's a hundredfold, and giving fragments that differ only in H their own sizes, in place of one, moved some onsets by over 200 K, in several functionals alike. The model also assumes that H crowds only H, that bare metal atoms crowd only each other, that a co-reactant's own O, N, halogen, Si, B, Al or Zn species crowd only each other (but for O beside a halide or oxide precursor), and that all the rest crowd each other. In DFT's layers those groups do crowd each other. The assumption stands in for a real layer's defects and for reactions on top of it, so the groups' amounts can add up to more than a real face holds. One further run has a single group. Where a layer was calculated in two cells, and its lone fragment binds more strongly in the wider one than in the narrower, that gain is left out, as is any smaller repulsion."}, "checks_against_measurements": ["This model missed our pass mark against published processes (70% of each outcome right, and temperatures within 50 K, better than guessing their median and 75% in order). So did an earlier version, whose cases guided its changes. It ran at its own doses, on flat faces, and is fitted to no case, but wasn't built blind to any. Growth counted, self-limited or not, at any temperature that the paper tried, unless one foreign solid stayed favoured. The figures are rev-vdW-DF2's. Its new cases are too few for a pass. Of 6 processes that grew the metal, it grew it in 3, but all of those are just old cases with one more dose. In 6 that grew an oxide or a nitride, it grew no metal, but nothing else either. For 7 precursors, its temperatures of decomposition were a mean 219 K from the published ones (42% of the absolute temperature; +162 K with its sign), or 120 K (23%; +40 K) if their carbon can become graphite, against 85 K for guessing their median. Many of the published ones are only upper bounds, and one is disputed. On the old cases, which are no test of the changes, it grew the metal in 19 of the 24 that did (RPBE in 4, and rev-vdW-DF2 in 2 if every adsorbate crowds every other), and wrongly in 3 of the 11 that didn't. It was off by 78 K (16%; +58 K) in 18 lowest reported temperatures of growth, against 47 K for guessing, and by 267 K (50%; +255 K) in 8 of decomposition, or 126 K (24%; +37 K) with graphite, against 86 K. Temperatures outside 50 to 650 °C count as those ends, and without graphite 9 of the 15 precursors didn't decompose below 650 °C. Most of the processes that grew the metal burn the ligands of Ru, Rh or Ir, and none confirms the model's growth from a chloride, or of a silicide or an aluminide.", "Against the tabulated enthalpies of 26 whole reactions of 12 precursors (halides, carbonyls and RuO₄), for each molecule of precursor, the mean absolute error was 1.57 eV (47% of the mean size) in rev-vdW-DF2, 1.59 (47%) in r²SCAN+rVV10, 1.94 (57%) in optB88-vdW and 1.76 (52%) in RPBE. Every one was too far uphill in every method, so the methods' spread doesn't show this error. VASP repeated three of them in all but RPBE, and was a further 0.05 to 0.36 eV uphill (2% to 13% of the error). In rev-vdW-DF2, 93 differences between them of over 0.3 eV (5.1 on average) were 15% off, and 95% had the right sign. So rev-vdW-DF2 missed our pass mark (0.5 eV and 15%). For 3 that burn two precursors' ligands, the mean absolute error was 5.53 eV (8.9% of the mean size) in rev-vdW-DF2, 4.46 (7.1%) in r²SCAN+rVV10, 5.67 (9.1%) in optB88-vdW and 4.88 (7.8%) in RPBE. So rev-vdW-DF2 missed our pass mark (the same).", "Against 15 barriers of small molecules on Ru, Rh, Ir and NiAl, derived from measurements (three are those of functionals that match molecular beams, one of them RPBE), the mean absolute error was 0.41 eV (46% of the mean size) in rev-vdW-DF2, 0.50 (55%) in r²SCAN+rVV10, 0.35 (39%) in optB88-vdW and 0.16 (18%) in RPBE. On average rev-vdW-DF2 put the 7 from the gas 0.56 eV (77%) too low, the 5 splittings on the surface 0.29 eV (31%) too low and the 3 recombinations 0.28 eV (22%) too high. In rev-vdW-DF2, 29 differences between them of over 0.2 eV (0.87 on average) were 58% off, and 86% had the right sign. So rev-vdW-DF2 missed our pass mark (0.2 eV and 25%, with differences under 50% off and 85% right in sign). RPBE met it. Trends between faces are barely tested. No measured case had a halogen, a precursor or a large ligand, or was on Mo or a silicide.", "Against 9 binding energies of H, O and small molecules on Ru, Rh and Ir, derived from measurements, the mean absolute error was 0.33 eV (29% of the mean size) in rev-vdW-DF2, 0.49 (43%) in r²SCAN+rVV10, 0.33 (29%) in optB88-vdW and 0.29 (25%) in RPBE. In rev-vdW-DF2, all of them were too strong. RPBE's error is mostly that of NH₃ and two alkanes, which it binds too weakly or not at all. In rev-vdW-DF2, 7 differences between them of over 0.2 eV (0.61 on average) were 25% off, and 100% had the right sign. So rev-vdW-DF2 missed our pass mark (0.2 eV and 25%, with differences under 50% off and 85% right in sign). Trends between faces are barely tested. No measured case had a halogen, a precursor or a large ligand, or was on Mo or a compound."], "this_network": {"fragments": 37, "steps": {"with a saddle": 51, "with no saddle on their lowest proposed path": 1, "with an estimated top": 1}, "layers": 11}, "how_steps_are_given": "Each functional's list is the reaction energy and the barrier (electronic, in eV), and log10 of the rate constant per second at 200, 300 and 400 °C. All are for the bare face, and count from reactants that lie apart, so crowding changes them. A rate is the constant times each reactant's coverage, and a landing's is for one site at its dose's pressure. The bonds and the prefactor are rev-vdW-DF2's, and the prefactor goes with the electronic barrier at 300 °C. The lists of fastest steps rank only scissions, chosen transfers and desorption, and not additions or most other reverse steps, which may be faster.", "cycle": {"simulation": "rev-vdW-DF2's at 175 °C", "outcome": "self-limited growth", "its last cycle's balance for each Pt atom, to two figures, without traces but with side reactions, which an endless supply of gas can make huge": "Pt(CH2CHCH2)2(g) + SiH4(g) → 0.98 PtSi(s) + 2 CH3CHCH2(g) + 0.99 H2(g)", "route": "One closed route along that cycle's net flows, for one unit of PtSi. Others run beside it, so its net reaction needn't be the balance.", "net": {"reaction": "Pt(CH2CHCH2)2(g) + SiH4(g) → PtSi(s) + 2 CH3CHCH2(g) + H2(g)", "electronic energy, and free energy at 200, 300 and 400 °C with each gas at 1 bar, in eV": {"rev-vdW-DF2": [-3.43, -4.09, -4.25, -4.41], "r²SCAN+rVV10": [-3.58, -4.24, -4.4, -4.56], "optB88-vdW": [-3.32, -3.98, -4.14, -4.3], "RPBE": [-3.0, -3.66, -3.82, -3.97]}, "agreement": "The functionals agree on the sign at 300 °C, where they differ by up to 0.58 eV, or 14% of its mean size.", "by_other_methods": {"about": "Enthalpy at 298 K, partly from measurement. The gases and the solid's free atoms are in each method, in Gaussians, with rev-vdW-DF2's vibrations. The atoms condense by their elements' measured enthalpies of sublimation (CRC Handbook, 2000), and a compound forms from its elements in rev-vdW-DF2. It has no spin–orbit coupling, whose lowering of a heavy atom would put deposition further downhill. No rate or simulation uses it. Against the tabulated enthalpies of 12 reductions of gaseous halides and oxides by H₂, the mean absolute error was 0.46 eV (20% of the mean size) in ωB97M-V, 0.55 (23%) in ωB97M(2) and 0.35 (15%) in CCSD(T). So ωB97M-V missed our pass mark (0.5 eV and 15%). On the 26 reactions by which the slabs' methods were checked, the mean absolute error was 0.72 eV (21% of the mean size) in ωB97M-V, 0.85 (25%) in ωB97M(2) and 0.32 (9.4%) in CCSD(T). On the 3 that burn ligands, the mean absolute error was 1.68 eV (2.7% of the mean size) in ωB97M-V, 1.68 (2.7%) in ωB97M(2) and 0.32 (2.1%) in CCSD(T) (on the 1 that gave a value). No scored case had Rh or Ir.", "enthalpy_at_25_°C_eV": {"CCSD(T)": -3.55, "ωB97M-V": -3.78, "ωB97M(2)": -3.33}}}, "doses": [{"dose": "Pt(CH2CHCH2)2", "sum": "5 PtSi(s) + Pt(CH2CHCH2)2(g) → Pt6Si5(s) + CH3CHCH2(g) + CH2CHCH*", "steps": [{"step": "Pt(CH2CHCH2)2(g) → Pt(CH2CHCH2)2*", "rev-vdW-DF2": [-3.88, 0.0, 3.7, 3.6, 3.6], "r²SCAN+rVV10": [-4.45, 0.0, 3.7, 3.6, 3.6], "optB88-vdW": [-3.94, 0.0, 3.7, 3.6, 3.6], "RPBE": [-2.41, 0.0, 3.7, 3.6, 3.6]}, {"step": "Pt(CH2CHCH2)2* → Pt(CH2CHCH2)(CH2CHCH)* + H*", "rev-vdW-DF2": [-0.28, 0.97, 3.6, 5.2, 6.3], "r²SCAN+rVV10": [-0.48, 1.0, 3.3, 4.9, 6.0], "optB88-vdW": [-0.22, 1.03, 3.0, 4.6, 5.8], "RPBE": [-0.2, 0.95, 3.9, 5.4, 6.4], "bonds_at_the_saddle": "C–H 1.72 Å", "log10_prefactor": 13.7}, {"step": "Pt(CH2CHCH2)(CH2CHCH)* → Pt(CH2CHCH2)* + CH2CHCH*", "rev-vdW-DF2": [-0.19, 0.36, 9.1, 9.8, 10.2], "r²SCAN+rVV10": [-0.26, 0.44, 8.3, 9.1, 9.7], "optB88-vdW": [-0.2, 0.37, 9.1, 9.8, 10.2], "RPBE": [-0.34, 0.44, 8.3, 9.1, 9.7], "bonds_at_the_saddle": "Pt–C 2.47 Å", "log10_prefactor": 13.0}, {"step": "Pt(CH2CHCH2)* → Pt* + CH2CHCH2*", "rev-vdW-DF2": [0.33, 0.5, 7.4, 8.3, 8.9], "r²SCAN+rVV10": [0.31, 0.51, 7.2, 8.1, 8.7], "optB88-vdW": [0.36, 0.52, 7.2, 8.1, 8.7], "RPBE": [0.4, 0.54, 6.9, 7.9, 8.5], "bonds_at_the_saddle": "Pt–C 2.71 Å", "log10_prefactor": 12.6}, {"step": "CH2CHCH2* + H* → CH3CHCH2*", "note": "Its lowest proposed path had no saddle. Any further barrier is the height of a pose on that path over the lowest one.", "rev-vdW-DF2": [0.04, 1.15, 1.0, 3.2, 4.7], "r²SCAN+rVV10": [0.19, 1.4, -1.7, 1.0, 2.8], "optB88-vdW": [-0.03, 1.09, 1.6, 3.6, 5.1], "RPBE": [-0.14, 0.97, 2.9, 4.8, 6.1], "log10_prefactor": 13.2}, {"step": "CH3CHCH2* → CH3CHCH2(g)", "rev-vdW-DF2": [1.72, 1.72, 0.3, 3.3, 5.4], "r²SCAN+rVV10": [2.05, 2.05, -3.2, 0.4, 3.0], "optB88-vdW": [1.71, 1.71, 0.4, 3.5, 5.6], "RPBE": [1.1, 1.1, 7.0, 8.9, 10.2], "log10_prefactor": 18.5}, {"step": "Pt* → Pt(s)", "reaction_energy_eV": {"rev-vdW-DF2": -0.51, "r²SCAN+rVV10": -0.51, "optB88-vdW": -0.49, "RPBE": -0.42}}, {"step": "6 PtSi(s) → Pt6Si5(s) + Si*", "reaction_energy_eV": {"rev-vdW-DF2": 0.8, "r²SCAN+rVV10": 0.7, "optB88-vdW": 0.73, "RPBE": 0.7}}, {"step": "Pt(s) + Si* → PtSi(s)", "reaction_energy_eV": {"rev-vdW-DF2": -1.54, "r²SCAN+rVV10": -1.6, "optB88-vdW": -1.52, "RPBE": -1.53}}]}, {"dose": "SiH4", "sum": "Pt6Si5(s) + CH2CHCH* + SiH4(g) → 6 PtSi(s) + CH3CHCH2(g) + H2(g)", "steps": [{"step": "SiH4(g) → SiH4*", "rev-vdW-DF2": [-0.22, 0.0, 5.2, 5.1, 5.1], "r²SCAN+rVV10": [-0.24, 0.0, 5.2, 5.1, 5.1], "optB88-vdW": [-0.28, 0.0, 5.2, 5.1, 5.1], "RPBE": [0.13, 0.13, 2.7, 3.2, 3.6]}, {"step": "SiH4* → SiH3* + H*", "rev-vdW-DF2": [-1.32, 0.4, 7.7, 8.3, 8.8], "r²SCAN+rVV10": [-1.63, 0.3, 8.7, 9.2, 9.5], "optB88-vdW": [-1.26, 0.49, 6.7, 7.6, 8.1], "RPBE": [-1.31, 0.53, 6.3, 7.2, 7.8], "bonds_at_the_saddle": "Si–H 1.69 Å", "log10_prefactor": 11.8}, {"step": "SiH3* → SiH2* + H*", "rev-vdW-DF2": [-0.28, 0.72, 4.3, 5.6, 6.5], "r²SCAN+rVV10": [-0.41, 0.74, 4.1, 5.4, 6.3], "optB88-vdW": [-0.21, 0.81, 3.4, 4.8, 5.8], "RPBE": [-0.11, 0.95, 1.8, 3.5, 4.7], "bonds_at_the_saddle": "Si–H 1.77 Å", "log10_prefactor": 11.9}, {"step": "CH2CHCH* + H* → CH2CHCH2*", "rev-vdW-DF2": [0.36, 1.46, -2.1, 0.5, 2.3], "r²SCAN+rVV10": [0.49, 1.66, -4.3, -1.3, 0.8], "optB88-vdW": [0.44, 1.54, -3.0, -0.3, 1.7], "RPBE": [0.53, 1.58, -3.4, -0.6, 1.4], "bonds_at_the_saddle": "C–H 1.41 Å", "log10_prefactor": 13.3}, {"step": "CH2CHCH2* + SiH2* → SiH2CH2CHCH2*", "rev-vdW-DF2": [-0.16, 0.62, 6.7, 8.0, 8.8], "r²SCAN+rVV10": [-0.05, 0.87, 4.1, 5.8, 7.0], "optB88-vdW": [-0.23, 0.53, 7.7, 8.7, 9.5], "RPBE": [-0.19, 0.58, 7.2, 8.3, 9.1], "bonds_at_the_saddle": "C–Si 2.32 Å", "log10_prefactor": 13.4}, {"step": "SiH2CH2CHCH2* → SiHCH2CHCH2* + H*", "rev-vdW-DF2": [-0.5, 0.31, 10.0, 10.5, 10.9], "r²SCAN+rVV10": [-0.66, 0.22, 11.0, 11.3, 11.5], "optB88-vdW": [-0.46, 0.37, 9.4, 10.0, 10.4], "RPBE": [-0.52, 0.26, 10.5, 10.9, 11.2], "bonds_at_the_saddle": "Si–H 1.99 Å", "log10_prefactor": 13.2}, {"step": "SiHCH2CHCH2* → SiCH2CHCH2* + H*", "rev-vdW-DF2": [-0.26, 0.62, 7.1, 8.2, 8.9], "r²SCAN+rVV10": [-0.31, 0.69, 6.3, 7.5, 8.3], "optB88-vdW": [-0.17, 0.74, 5.8, 7.1, 8.0], "RPBE": [-0.38, 0.63, 7.0, 8.0, 8.8], "bonds_at_the_saddle": "Si–H 1.73 Å", "log10_prefactor": 13.6}, {"step": "SiCH2CHCH2* → CH2CHCH2* + Si*", "rev-vdW-DF2": [0.21, 0.7, 6.4, 7.7, 8.6], "r²SCAN+rVV10": [0.07, 0.67, 6.6, 7.9, 8.8], "optB88-vdW": [0.23, 0.63, 7.2, 8.3, 9.2], "RPBE": [0.25, 0.61, 7.3, 8.5, 9.3], "bonds_at_the_saddle": "C–Si 2.29 Å", "log10_prefactor": 13.8}, {"step": "CH2CHCH2* + H* → CH3CHCH2*", "values": "as above"}, {"step": "CH3CHCH2* → CH3CHCH2(g)", "values": "as above"}, {"step": "Pt6Si5(s) + Si* → 6 PtSi(s)", "reaction_energy_eV": {"rev-vdW-DF2": -0.8, "r²SCAN+rVV10": -0.7, "optB88-vdW": -0.73, "RPBE": -0.7}}, {"step": "2 H* → H2*", "rev-vdW-DF2": [1.23, 1.66, -3.5, -0.6, 1.4], "r²SCAN+rVV10": [1.59, 1.9, -6.1, -2.7, -0.3], "optB88-vdW": [1.2, 1.7, -4.0, -1.0, 1.1], "RPBE": [1.2, 1.7, -3.9, -0.9, 1.2], "bonds_at_the_saddle": "H–H 0.98 Å", "log10_prefactor": 14.0}, {"step": "H2* → H2(g)", "rev-vdW-DF2": [0.05, 0.05, 11.8, 11.7, 11.6], "r²SCAN+rVV10": [0.05, 0.05, 11.8, 11.8, 11.7], "optB88-vdW": [0.07, 0.07, 11.6, 11.5, 11.5], "RPBE": [-0.01, 0.0, 12.4, 12.3, 12.1], "log10_prefactor": 12.2}]}]}, "competing_reactions": {"fastest_steps_of_each_reactant_and_ligand": {"Pt(CH2CHCH2)2*": [{"step": "Pt(CH2CHCH2)2* → Pt(CH2CHCH2)* + CH2CHCH2*", "rev-vdW-DF2": [-0.12, 0.56, 7.4, 8.4, 9.1], "r²SCAN+rVV10": [-0.24, 0.57, 7.3, 8.3, 9.0], "optB88-vdW": [0.02, 0.51, 7.9, 8.8, 9.5], "RPBE": [0.0, 0.4, 9.1, 9.9, 10.4], "bonds_at_the_saddle": "Pt–C 3.05 Å", "log10_prefactor": 13.3}, {"step": "Pt(CH2CHCH2)2* → Pt(CH2CHCH2)(CH2CHCH)* + H*", "values": "as above"}, {"step": "Pt(CH2CHCH2)2* + H* → Pt(CH2CHCH2)* + CH3CHCH2*", "note": "Its top is the highest of several saddles.", "rev-vdW-DF2": [-0.08, -6.2, -2.9, -0.6], "r²SCAN+rVV10": [-0.05, 2.05, -8.1, -4.5, -1.9], "optB88-vdW": [-0.01, 1.9, -6.5, -3.1, -0.8], "RPBE": [-0.14, 1.94, -6.9, -3.5, -1.0], "bonds_at_the_saddle": "Pt–C 2.31 Å, C–H 1.50 Å", "log10_prefactor": 13.6}, {"step": "Pt(CH2CHCH2)2* → Pt(CH2CHCH2)2(g)", "rev-vdW-DF2": [3.88, 3.88, -22.7, -15.7, -10.8], "r²SCAN+rVV10": [4.45, 4.45, -28.8, -20.7, -15.0], "optB88-vdW": [3.94, 3.94, -23.3, -16.2, -11.2], "RPBE": [2.41, 2.41, -7.1, -2.8, 0.2], "log10_prefactor": 18.4}], "SiH4*": [{"step": "SiH4* → SiH4(g)", "rev-vdW-DF2": [0.22, 0.22, 11.7, 12.0, 12.1], "r²SCAN+rVV10": [0.24, 0.24, 11.6, 11.8, 11.9], "optB88-vdW": [0.28, 0.28, 11.1, 11.4, 11.6], "RPBE": [-0.13, 0.0, 13.0, 13.1, 13.1], "log10_prefactor": 13.9}, {"step": "SiH4* → SiH3* + H*", "values": "as above"}], "CH2CHCH2*": [{"step": "CH2CHCH2* → CH2CHCH* + H*", "rev-vdW-DF2": [-0.36, 1.1, 3.0, 4.8, 6.1], "r²SCAN+rVV10": [-0.49, 1.17, 2.3, 4.2, 5.6], "optB88-vdW": [-0.44, 1.1, 3.1, 4.9, 6.1], "RPBE": [-0.53, 1.05, 3.6, 5.3, 6.5], "bonds_at_the_saddle": "C–H 1.41 Å", "log10_prefactor": 14.5}, {"step": "CH2CHCH2* → CH2CH* + CH2*", "rev-vdW-DF2": [0.85, 2.09, -7.3, -3.5, -0.8], "r²SCAN+rVV10": [0.88, 2.06, -6.9, -3.2, -0.5], "optB88-vdW": [0.74, 1.95, -5.8, -2.3, 0.2], "RPBE": [0.71, 1.87, -4.9, -1.5, 0.9], "bonds_at_the_saddle": "C–C 2.19 Å", "log10_prefactor": 14.9}]}, "the_precursor_alone": {"about": "One dose and purge of the precursor on the clean face at 400 °C, in rev-vdW-DF2's simulation.", "gases_given_off_less_taken_up_per_nm2": {"Pt(CH2CHCH2)2(g)": -4.4, "CH3CHCH2(g)": 2.2, "H2(g)": 1.5, "C2H2(g)": 0.0093, "C2H4(g)": 0.0067}, "left_on_each_nm2": {"CH2CHCH*": 5.1, "SiCH2CHCH2*": 1.6, "Pt*": 0.095}, "one_of_its_routes": "PtSi(s) + Pt(CH2CHCH2)2(g) → Pt2Si(s) + CH3CHCH2(g) + CH2CHCH*", "steps": [{"step": "Pt(CH2CHCH2)2(g) → Pt(CH2CHCH2)2*", "values": "as above"}, {"step": "Pt(CH2CHCH2)2* → Pt(CH2CHCH2)* + CH2CHCH2*", "values": "as above"}, {"step": "Pt(CH2CHCH2)* → Pt* + CH2CHCH2*", "values": "as above"}, {"step": "CH2CHCH2* → CH2CHCH* + H*", "values": "as above"}, {"step": "CH2CHCH2* + H* → CH3CHCH2*", "values": "as above"}, {"step": "CH3CHCH2* → CH3CHCH2(g)", "values": "as above"}, {"step": "Pt* → Pt(s)", "values": "as above"}, {"step": "2 PtSi(s) → Pt2Si(s) + Si*", "reaction_energy_eV": {"rev-vdW-DF2": 0.81, "r²SCAN+rVV10": 0.72, "optB88-vdW": 0.77, "RPBE": 0.7}}, {"step": "Pt(s) + Si* → PtSi(s)", "values": "as above"}]}, "by_thermodynamics": {"about": "Each reactant's most favourable overall reaction by itself or with the film, whatever its rate, among the calculated solids and this network's gases, by rev-vdW-DF2's free energy at 300 °C.", "Pt(CH2CHCH2)2": {"reaction": "PtSi(s) + Pt(CH2CHCH2)2(g) → Pt2Si(s) + 7/2 C(s) + 5/2 CH4(g)", "electronic energy, and free energy at 200, 300 and 400 °C with each gas at 1 bar, in eV": {"rev-vdW-DF2": [-4.88, -5.68, -5.83, -5.97], "r²SCAN+rVV10": [-5.2, -5.99, -6.15, -6.29], "optB88-vdW": [-4.94, -5.74, -5.89, -6.04], "RPBE": [-4.13, -4.93, -5.08, -5.23]}, "agreement": "The functionals agree on the sign at 300 °C, where they differ by up to 1.07 eV, or 19% of its mean size."}, "SiH4": {"reaction": "SiH4(g) → Si(s) + 2 H2(g)", "electronic energy, and free energy at 200, 300 and 400 °C with each gas at 1 bar, in eV": {"rev-vdW-DF2": [-0.24, -0.74, -0.84, -0.94], "r²SCAN+rVV10": [-0.18, -0.69, -0.78, -0.88], "optB88-vdW": [-0.2, -0.7, -0.8, -0.9], "RPBE": [0.0, -0.51, -0.6, -0.7]}, "agreement": "The functionals agree on the sign at 300 °C, where they differ by up to 0.24 eV, or 32% of its mean size."}}, "decomposition_in_the_gas": {"method": "Single points in Gaussian bases in our DFT code, on PBE0-D3(BJ) structures, for the single steps that a search with the learned potential OrbMol-v2 found likeliest. Saddles have transition-state theory's rates, and bonds that break without one a ceiling, from rejoining at every collision. The rates are for 10 Pa of the vapour in 100 Pa of N2, and are forward ones alone, so less is lost where the products rejoin. Surfaces, chains and routes of several steps aren't counted, and can be far faster. Against 5 measured rates of silanes' and aluminium alkyls' eliminations at high pressure, the rates were off by a mean factor of 18.1 in ωB97M-V, 19.8 in PBE0-D3(BJ) and 86.0 in r²SCAN-D4. As free-energy barriers, in ωB97M-V, 8 differences between them of over 0.2 eV (0.68 on average) were 29% off, and 100% had the right sign. So ωB97M-V missed our pass mark (tenfold, with differences under 50% off and 85% right in sign). No transition metal's rate was checked, nor the slowing at low pressure. These rates aren't in the simulation.", "Pt(CH2CHCH2)2": {"fastest_at_400_°C": "Pt(CH2CHCH2)2 → PtH(CH2CHCH2) + CH2CCH2", "log10 of a ceiling on the calculated channels' forward rate per second at 200, 300 and 400 °C": {"ωB97M-V": [-9.5, -4.4, -0.8], "PBE0-D3(BJ)": [-10.9, -5.5, -1.8], "r²SCAN-D4": [-9.6, -4.4, -0.8], "ωB97M(2)": [-11.7, -6.2, -2.3], "CCSD(T)": [-9.8, -4.7, -1.0]}}, "SiH4": {"fastest_at_400_°C": "SiH4 → SiH2 + H2", "doubts": ["This molecule is one of the check's. At 837 °C and high pressure, ωB97M-V's rate for single molecules is 7.4 times too slow."], "log10 of the calculated channels' forward rate per second at 200, 300 and 400 °C": {"ωB97M-V": [-13.9, -9.4, -6.3], "PBE0-D3(BJ)": [-14.8, -10.2, -6.9], "r²SCAN-D4": [-15.2, -10.5, -7.2], "ωB97M(2)": [-14.9, -10.2, -7.0], "CCSD(T)": [-14.4, -9.8, -6.7]}}}}, "simulated_growth": {"about": "Simulated every 25 °C. Growth is the metal's atoms a nm² in the last cycle, and counts from 0.15. It's unlimited, as in chemical vapour deposition, if it's over 30 or if a dose of the precursor by itself still deposits over a quarter as much after 200 to 1,900 s of it, on the shared steps, which lack any traps or routes that this cycle's add. That deposit may then still be changing, by tenfold or more. What one reactant deposits otherwise is named at about that share, and etching is a net loss of the metal. Such rates assume an endless supply of gas. Self-limited growth needn't be saturated, since the cycle may clear the residues that stop a reactant by itself. A window is where growth is self-limited, the metal's share of the deposit is within 9 at.% of the film's, the precursor doesn't go on depositing with its residues, and no foreign solid is named. One is named only if it's favoured at the end of every dose (in unlimited growth, of the precursor's), among the elements and the incomplete set of compounds, nearly all binary, that were calculated. The face also has to hold over one atom a nm² of each of its foreign elements, even if only in whole ligands, so a solid may be favoured within a window too. Of several, the one that gains most for each of its atoms is named, though another may be more stable. Where the cycles swing, and no solid passes that test in all of them, one that passes it in over half of them is named. All four functionals put every checked deposition from a halide, a carbonyl or RuO4 too far uphill, by about half of its enthalpy's mean size, so a lack of growth, or etching, may be false even where they agree.", "doubt": "At 125 °C in rev-vdW-DF2 the deposit's ratio of Si to Pt is over an eighth off 1, so some or all of it is another silicide or the metal, though it counts as PtSi. Any metal from the precursor by itself grows at this compound face's rates, though it would soon cover the face, so such growth may be false. The precursor's carbon has no sink in the model's main runs, so any that stays shuts the face, and limits the growth by assumption. A lack of deposition by the precursor alone, or a window's upper end, is therefore no sign that it's stable. In the other limit, if its carbon can also become graphite with no barrier, which may be too easy, the precursor alone first goes on depositing at 450 °C in rev-vdW-DF2. Only bare C atoms and chains become graphite, so any other fragments can jam the face, and delay that by over 100 K. At 300 °C in RPBE the cycles don't settle, but swing, and their mean is given. Such swings need the model's uniform layer, and may not be real. In rev-vdW-DF2 at 150 °C a dose converts or removes nearly all of the main solid in the one layer within reach, so with a deeper reach it might go on. Near or below the simulated amounts of Si*, DFT's layers rebuild the face or react, so their saturation is unsure, and a real face may go on reacting. Whether rev-vdW-DF2 has a window rests on which adsorbates are assumed to crowd each other.", "rev-vdW-DF2": {"outcomes": {"50 to 75 °C": "no growth of PtSi", "100 °C": "self-limited growth, off the film's composition", "125 °C": "self-limited growth", "150 °C": "self-limited growth; a dose converts or removes nearly all of the main solid within reach, so the amounts may depend on that assumed depth", "175 to 200 °C": "self-limited growth", "225 °C": "no growth of PtSi", "250 to 400 °C": "no growth of PtSi, with solid C favoured", "425 °C": "self-limited growth, with solid C favoured", "450 to 650 °C": "unlimited growth, with solid C favoured"}, "°C": [100, 150, 200, 250, 300, 350, 400], "Pt in a cycle": [0.53, 1.6, 1.4, 0.029, 0.023, 0.022, 0.13], "Si in a cycle": [0.29, 1.5, 1.4, 0.029, 0.023, 0.022, 0.13], "Pt from the precursor alone, with no sink for its carbon": [0, 0, 0, 0, 0, 0, 0.0081], "Pt from the precursor alone, if its residues can form solids, and its carbon graphite, with no barrier": [0, 0, 0, 0, 0, 0, 0.012], "still_changing_in_the_last_cycle": "75 and 225 to 275 °C", "earlier_cycles_that_did_grow_where_the_last_doesn't,_if_ten_or_more": {"250 °C": 12, "275 °C": 11, "300 °C": 14}, "C left in broken ligands by its first dose": [19, 20, 21, 22, 20, 20, 20], "at_75_°C_where_the_cycles_give_no_growth": {"left_on_each_nm2": {"H*": 5.1, "CH2CHCH*": 4.9, "Pt*": 2.0, "SiHCH2CHCH2*": 1.9}, "most_limiting_step": "CH2CHCH2* + H* → CH3CHCH2*, in the dose and purge of Pt(CH2CHCH2)2. Its barrier on the bare face is 1.15 eV. Made ten times faster both ways, it raises the growth a few cycles later from 0.048 to 0.33, the most of 12 tried that pile up no residue. Over the last 20 of 200 more cycles the mean growth is 0.25 with that haste, and 0.022 without."}}, "r²SCAN+rVV10": {"outcomes": {"50 to 125 °C": "no growth of PtSi", "150 °C": "self-limited growth, off the film's composition", "175 °C": "no growth of PtSi", "200 °C": "self-limited growth, off the film's composition", "225 to 250 °C": "no growth of PtSi", "275 to 425 °C": "no growth of PtSi, with solid C favoured", "450 °C": "self-limited growth, with solid SiC favoured", "475 to 650 °C": "unlimited growth, with solid C favoured"}, "°C": [100, 150, 200, 250, 300, 350, 400], "Pt in a cycle": [0, 0.25, 0.54, 0, 0.0082, 0, 0.0088], "Si in a cycle": [0, 0.16, 0.37, 0, 0.0082, 0, 0.0088], "Pt from the precursor alone, with no sink for its carbon": [0, 0, 0, 0, 0, 0, 0], "Pt from the precursor alone, if its residues can form solids, and its carbon graphite, with no barrier": [0, 0, 0, 0, 0, 0, 0], "earlier_cycles_that_did_grow_where_the_last_doesn't,_if_ten_or_more": {"175 °C": 15, "225 °C": 14}, "C left in broken ligands by its first dose": [20, 22, 22, 23, 22, 21, 21], "at_125_°C_where_the_cycles_give_no_growth": {"left_on_each_nm2": {"H*": 5.1, "CH2CHCH*": 5.0, "SiHCH2CHCH2*": 1.8, "SiCH2CHCH2*": 1.4}, "most_limiting_step": "CH2CHCH2* + H* → CH3CHCH2*, in the dose and purge of Pt(CH2CHCH2)2. Its barrier on the bare face is 1.40 eV. Made ten times faster both ways, it raises the growth a few cycles later from 0.0098 to 0.18, the most of 14 tried that pile up no residue. Over the last 20 of 200 more cycles the mean growth is 0.17 with that haste, and 0.0085 without."}}, "optB88-vdW": {"outcomes": {"50 °C": "no growth of PtSi", "75 to 100 °C": "self-limited growth, off the film's composition", "125 to 175 °C": "self-limited growth; a dose converts or removes nearly all of the main solid within reach, so the amounts may depend on that assumed depth", "200 °C": "self-limited growth", "225 °C": "no growth of PtSi", "250 to 425 °C": "no growth of PtSi, with solid C favoured", "450 °C": "self-limited growth, with solid C favoured", "475 to 650 °C": "unlimited growth, with solid C favoured"}, "°C": [100, 150, 200, 250, 300, 350, 400], "Pt in a cycle": [0.52, 0.97, 1.9, 0.03, 0.075, 0.011, 0.022], "Si in a cycle": [0.29, 0.97, 1.9, 0.03, 0.075, 0.011, 0.022], "Pt from the precursor alone, with no sink for its carbon": [0, 0, 0, 0, 0, 0, 0], "Pt from the precursor alone, if its residues can form solids, and its carbon graphite, with no barrier": [0, 0, 0, 0, 0, 0, 0], "still_changing_in_the_last_cycle": "300 °C", "earlier_cycles_that_did_grow_where_the_last_doesn't,_if_ten_or_more": {"325 °C": 29, "350 °C": 25, "375 °C": 12}, "C left in broken ligands by its first dose": [21, 22, 23, 22, 20, 20, 20], "at_50_°C_where_the_cycles_give_no_growth": {"left_on_each_nm2": {"H*": 5.1, "CH2CHCH*": 4.9, "SiHCH2CHCH2*": 2.9, "Pt*": 2.1}, "most_limiting_step": "None was confirmed. Making SiH3* → SiH2* + H* ten times faster both ways raises the growth a few cycles later from 0.00072 to 0.0015, the most of 8 tried that pile up no residue, but that gain fades. Over the last 20 of 200 more cycles the mean growth is 5.9e-06 with that haste, and 6e-06 without. No other step was followed so long."}}, "RPBE": {"outcomes": {"50 to 250 °C": "no growth of PtSi", "275 °C": "no growth of PtSi, with solid C favoured", "300 °C": "self-limited growth, with solid C favoured", "325 to 425 °C": "no growth of PtSi, with solid C favoured", "450 to 475 °C": "self-limited growth, with solid C favoured", "500 to 650 °C": "unlimited growth, with solid C favoured"}, "°C": [100, 150, 200, 250, 300, 350, 400], "Pt in a cycle": [0, 0.0056, 0.011, 0.068, 0.17, 0.085, 0.023], "Si in a cycle": [0, 0, 0.0071, 0.059, 0.17, 0.084, 0.023], "Pt from the precursor alone, with no sink for its carbon": [0, 0, 0, 0, 0, 0, 0], "Pt from the precursor alone, if its residues can form solids, and its carbon graphite, with no barrier": [0, 0, 0, 0, 0, 0, 0], "still_changing_in_the_last_cycle": "325 to 375 °C", "earlier_cycles_that_did_grow_where_the_last_doesn't,_if_ten_or_more": {"325 °C": 68, "350 °C": 51, "375 °C": 35, "400 °C": 23}, "where_the_layer_swings_from_cycle_to_cycle_so_that_the_last_ones'_mean_is_given": "300 °C", "C left in broken ligands by its first dose": [22, 23, 21, 19, 15, 15, 15], "at_275_°C_where_the_cycles_give_no_growth": {"left_on_each_nm2": {"CH2CHCH*": 5.1, "H*": 1.8, "SiCH2CHCH2*": 0.34}, "most_limiting_step": "SiH4* → SiH3* + H*, in the dose and purge of SiH4. Its barrier on the bare face is 0.53 eV. Made ten times faster both ways, it raises the growth a few cycles later from 0.13 to 0.95, the most of 8 tried that pile up no residue. Over the last 20 of 200 more cycles the mean growth is 0.99 with that haste, and 0.11 without."}}, "rev-vdW-DF2, if every adsorbate crowds every other": {"50 to 300 °C": "no growth of PtSi", "325 to 500 °C": "no growth of PtSi, with solid C favoured", "525 °C": "self-limited growth, with solid C favoured", "550 °C": "self-limited growth", "575 to 650 °C": "no growth of PtSi"}}, "one_simulated_cycle": {"about": "Cycle 100 of rev-vdW-DF2's simulation at 175 °C, on each nm². Only the largest amounts are given.", "doses": [{"dose": "Pt(CH2CHCH2)2", "gases_given_off_less_taken_up": {"CH3CHCH2(g)": 0.79, "Pt(CH2CHCH2)2(g)": -0.77, "H2(g)": 0.0095}, "left_after_its_purge": {"CH2CHCH*": 5.1, "H*": 5.0, "SiCH2CHCH2*": 3.4}, "change_in_solids": {"PtSi(s)": -3.5, "Pt6Si5(s)": 0.69, "Pt2Si(s)": 0.068}}, {"dose": "SiH4", "gases_given_off_less_taken_up": {"SiH4(g)": -0.77, "H2(g)": 0.76, "CH3CHCH2(g)": 0.75}, "left_after_its_purge": {"H*": 5.1, "CH2CHCH*": 4.4, "SiCH2CHCH2*": 3.4}, "change_in_solids": {"PtSi(s)": 4.2, "Pt6Si5(s)": -0.69, "Pt2Si(s)": -0.068}}]}, "simulated_window_up_to_400_°C": {"rev-vdW-DF2": "125 to 200 °C", "r²SCAN+rVV10": "none", "optB88-vdW": "125 to 200 °C", "RPBE": "none", "agreement": "The functionals disagree on whether there is one.", "rev-vdW-DF2, if every adsorbate crowds every other": "none", "what the precursor's own deposition leaves of each window if its carbon can also become graphite with no barrier": {"rev-vdW-DF2": "125 to 200 °C", "optB88-vdW": "125 to 200 °C"}, "self-limited growth, without the window's other conditions": {"rev-vdW-DF2": "100 to 200 °C", "r²SCAN+rVV10": "150 and 200 °C", "optB88-vdW": "75 to 200 °C", "RPBE": "300 °C"}}}